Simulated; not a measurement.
{"formula": "HfIrPdAl", "space_group": "F-43m", "property": "band gap", "method": {"name": "HSE06, without phonons or spin–orbit coupling", "program": "dft", "known_error": "In our tests HSE06 closed several narrow gaps, of up to 0.3 eV, and an optical one of 0.75 eV. A zero can also be false where the real crystal has a lower symmetry."}, "values": {"band_gap_eV": 0.0, "band_gap_with_spin_orbit_eV": null}, "structure": {"cell": {"a": 6.341}, "sites": [["Hf", "4a", 0, 0, 0], ["Ir", "4c", 0.25, 0.25, 0.25], ["Pd", "4d", 0.75, 0.75, 0.75], ["Al", "4b", 0.5, 0.5, 0.5]], "relaxed_in": "r²SCAN", "starting_structure": "a calculated one from the Alexandria database"}, "ground_state": {"method": "r²SCAN", "program": "dft", "energy_above_hull_meV_per_atom": 48, "band_gap_eV": 0.0, "band_gap_with_spin_orbit_eV": 0.0, "magnetic_order": "none"}, "notes_on_the_results": {"notes": ["HSE06 with spin–orbit coupling wasn't run, since so plain a metal would have no gap with it either."]}, "run_times": {"this_property": ["HSE06 single point with band energies (4 atoms, 6×6×6 k-mesh, bands at 4 k-points): 15 s on 16 vCPUs (AMD EPYC)."]}}